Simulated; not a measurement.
{"formula": "Cu(C4H4N2)(SCN)", "space_group": "P2_1", "property": "doping limits", "method": {"name": "r²SCAN+rVV10 supercells of the charged native defects, at one k-point, corrected for their size, and set against HSE06's band edges", "program": "VASP 6.6.1, with our DFT code for the band edges and the permittivity, and pydefect 0.10.1 for the correction", "known_error": "Where two crystals' limits differed by 0.75 eV or more, the one with the lower value had reached the higher measured carrier density in 26 of 26 p-type pairs, mostly against three oxides, and 36 of 47 n-type ones, and in wide gaps the limits can be too hopeful by 0.7 eV or more."}, "notes": ["A limit is the Fermi level at which the first of these native defects costs nothing, and says nothing of whether a dopant dissolves or is shallow.", "The remaining notes are on the crystal's structure and ground state.", "r²SCAN+rVV10 puts Cu's and Ag's filled d levels too high, so such a compound's gap is typically 0.6 to 1.1 eV too narrow, and can close."], "caution": "Some of these results are doubtful; see the notes after them.", "structure": {"cell": {"a": 3.695, "b": 10.457, "c": 8.198, "beta": 98.17}, "sites": [["Cu", "2a", 0.2016, 0, 0.0967], ["C", "2a", 0.1078, 0.8489, 0.5483], ["C", "2a", 0.194, 0.7192, 0.5462], ["C", "2a", 0.2881, 0.2895, 0.0848], ["C", "2a", 0.3052, 0.6728, 0.404], ["C", "2a", 0.3201, 0.7581, 0.2753], ["N", "2a", 0.1264, 0.928, 0.4229], ["N", "2a", 0.2335, 0.8818, 0.2854], ["N", "2a", 0.2443, 0.1789, 0.097], ["H", "2a", 0.019, 0.893, 0.6557], ["H", "2a", 0.1707, 0.6583, 0.6508], ["H", "2a", 0.3812, 0.5738, 0.3914], ["H", "2a", 0.403, 0.7285, 0.1595], ["S", "2a", 0.3452, 0.4447, 0.0697]], "relaxed_in": "r²SCAN+rVV10", "starting_structure": "a measured one from the Crystallography Open Database"}, "values": {"host_band_gap_eV": 2.5, "p_type_limit_above_valence_band_eV": -0.04, "n_type_limit_below_conduction_band_eV": 1.29, "growth_for_these_limits": "the one that needs the least gas"}, "ground_state": {"method": "r²SCAN+rVV10", "program": "our DFT code", "energy_above_hull_meV_per_atom": 309, "magnetic_order": "none"}, "notes_on_the_results": {"notes": ["The limits are from vacancies of Cu, C, N, H and S; the vacancies of whole C₄N₂H₄ and SCN groups; interstitial Cu, C, N, H and S; the antisites Cu on C, Cu on N, Cu on H, Cu on S, C on Cu, C on N, C on H, C on S, N on Cu, N on C, N on H, N on S, H on Cu, H on C, H on N, H on S, S on Cu, S on C, S on N and S on H. Of the sites of C and H, only three each were calculated. Net charges are in brackets, with any spin. The elements' usual charges are no guide here, so each is taken with its electrons paired at growing charges of both signs, up to one that is too great for it, and beyond 4 only as far as its ions' full charges lead. Unpaired electrons are tried where one of those states has a level for them. A listed state needn't be the defect's stable one anywhere in the gap, and at a high charge may include carriers that the host traps beside it. A defect that rebuilds its bonds in a way that wasn't calculated may cost less, which would make a limit too hopeful. No group was calculated as an interstitial. The supercell has 84 atoms, and its images lie 9.5 Å apart. There, at one mean-value k-point, away from Γ, VASP relaxed 473 defect structures with PBEsol, and then, with r²SCAN+rVV10, each defect's best at each charge that it held. A relaxation stops, often at its first step in the second functional, once it is predicted to gain under 4 meV more in the first or 8 meV in the second, and that gain is counted. One that runs out of steps may have up to 50 meV left. The size correction (after Kumagai and Oba) uses a static permittivity of 4.2 to 5.2 by axis.", "Aligned by the mean electrostatic potential, HSE06's valence-band top lies 0.59 eV below r²SCAN+rVV10's, and its conduction-band bottom 0.42 eV above r²SCAN+rVV10's, whose gap is 1.49 eV with the supercell's settings. HSE06 can make a gap this wide too narrow, and both limits too hopeful. In our tests the limits were up to 0.7 eV too hopeful in main-group oxides and nitrides, and the gaps fell shortest in salts, while those of titanates and a tantalate were about right. The chemical potentials are bounded by the crystal's competing phases, calculated in our DFT code with r²SCAN+rVV10 at 0 K, and by H₂ and N₂ at 1000 K and 1 bar, with free energies from CODATA and the NIST-JANAF tables. Any lower form of its own formula is ignored. These energies put the crystal 309 meV per atom above its competing phases of other formulas, so it is taken as level with them, which narrows the chemical potentials' range or fixes them. No growth is in equilibrium with so unstable a crystal. Its own atoms' chemical potentials are on average 0.31 eV higher than those that are used, and one element's may be many times that, which could shift a limit either way.", "p-type limit: −0.04 eV, counted from the valence-band top into the gap, and so inside the band. Only with the Fermi level there would the SCN vacancy (+) cost nothing. In a gap this wide, the error in that edge leaves it open whether p-type doping is hindered. This is with chemical potentials, counted from the elements at 0 K, of −0.24 eV for Cu, 0.00 eV for C, −0.13 eV for N, −0.44 eV for H and −0.34 eV for S, in equilibrium with elemental C, solid NH₃ from the Materials Project, solid C₃H₆N₆, solid CuS from our own calculations and solid (NH₄)₂S from OQMD. By these energies the crystal can't form from H₂ and N₂ at 1000 K and 1 bar (−0.71 eV for H and −1.03 eV for N), so the growth that needs the least of those gases is taken, whether or not it is the best. For p-type doping it is usually the worst. The limit depends on how stable solid (NH₄)₂S really is, for which only a predicted structure was used.", "In that growth, with the Fermi level at the valence-band top, the formation energies, in the order in which the donors would pin it, are 0.04 eV for the SCN vacancy (+), 0.15 eV for interstitial H (+), 0.73 eV for S on N (+), 0.85 eV for C on N (+), 0.95 eV for H on S (+), 1.00 eV for Cu on S (+), 1.18 eV for N on C (+), 1.37 eV for interstitial Cu (+), 1.54 eV for the N vacancy (+), 2.11 eV for Cu on C (+), 2.41 eV for the H vacancy (+), 5.25 eV for interstitial C (2+), 2.96 eV for S on H (+), 3.04 eV for interstitial N (+), 3.49 eV for C on Cu (+), 3.90 eV for C on H (+) and 4.73 eV for interstitial C (+, spin 1/2). Where a defect costs more at a greater charge, by these energies it never takes that charge with the Fermi level in the gap. For the C vacancy (2+), a lower form of the H vacancy (+), a lower form of interstitial Cu (+), a lower form of Cu on C (+), Cu on C (3+), Cu on N (2+), H on C (+) and a lower form of S on H (+) there is only a rough estimate from PBEsol, by which each would pin the Fermi level later. Around the SCN vacancy (+), its 2 nearest H (at first 2.53 to 2.75 Å away) move about 0.15 Å inwards, and its nearest Cu (at first 2.99 Å away) moves about 0.5 Å outwards, counted from where the group's middle was.", "n-type limit: 1.29 eV, counted from the conduction-band bottom into the gap. With the Fermi level there, the N vacancy (−) costs nothing. This is with chemical potentials, counted from the elements at 0 K, of −0.17 eV for Cu, 0.00 eV for C, −0.13 eV for N, −0.44 eV for H and −0.41 eV for S, in equilibrium with elemental C, solid NH₃ from the Materials Project, solid C₃H₆N₆, solid CuS from our own calculations and solid Cu₃S₂ (structure by analogy). By these energies the crystal can't form from H₂ and N₂ at 1000 K and 1 bar (−0.71 eV for H and −1.03 eV for N), so the growth that needs the least of those gases is taken, whether or not it is the best. For p-type doping it is usually the worst.", "In that growth, with the Fermi level at the conduction-band bottom, the formation energies, in the order in which the acceptors would pin it, are −1.29 eV for the N vacancy (−), −0.56 eV for the Cu vacancy (−), −0.32 eV for H on C (−), −0.27 eV for C on N (−), −0.24 eV for N on S (−), −0.46 eV for the C vacancy (2−), −0.04 eV for the C vacancy (−, spin 1/2), 0.02 eV for H on Cu (−, spin 1/2), 0.42 eV for N on H (2−), 0.30 eV for S on H (−), 0.32 eV for N on H (−, spin 1/2), 0.32 eV for interstitial H (−), 0.58 eV for S on C (−, spin 1/2), 0.65 eV for S on N (−), 1.57 eV for H on N (2−), 1.77 eV for H on C (2−, spin 1/2), 0.90 eV for N on C (−), 2.79 eV for H on C (3−), 0.93 eV for Cu on C (−), 1.87 eV for S on C (2−), 0.94 eV for H on N (−, spin 1/2), 0.97 eV for interstitial N (−), 1.22 eV for H on S (−), 1.40 eV for the H vacancy (−), 2.91 eV for Cu on N (2−), 2.94 eV for interstitial S (2−), 3.33 eV for C on S (2−), 3.43 eV for interstitial C (2−), 2.06 eV for C on S (−, spin 1/2), 2.07 eV for Cu on N (−, spin 1/2), 2.21 eV for interstitial C (−, spin 1/2), 2.97 eV for interstitial S (−, spin 1/2) and 3.48 eV for C on H (−). Where a defect costs more at a greater charge, by these energies it never takes that charge with the Fermi level in the gap. For interstitial Cu (−), a lower form of interstitial C (2−), a lower form of interstitial S (2−), a lower form of Cu on C (−), Cu on C (3−), Cu on H (2−), Cu on S (−), C on Cu (−), a lower form of C on H (−), C on H (3−), N on Cu (2−), S on Cu (−) and a lower form of S on H (−) there is only a rough estimate from PBEsol, by which each would pin the Fermi level later. Around the N vacancy (−), one H atom nearby moves 1.6 Å towards the site, and then has 1 C at 1.08 Å, while one other H atom moves 1.0 Å towards the site, and one C and one N have formed a bond of 1.37 Å.", "The Cu vacancy (+), the C vacancy (4+), the C vacancy (3+), the N vacancy (3+), the N vacancy (2+), the H vacancy (3+), the H vacancy (2+), the S vacancy (2+), the C₄N₂H₄ vacancy (2+), the C₄N₂H₄ vacancy (+), the SCN vacancy (3+), the SCN vacancy (2+), interstitial Cu (3+), interstitial Cu (2+), interstitial C (4+), interstitial C (3+), interstitial N (3+), interstitial N (2+), interstitial H (3+), interstitial H (2+), interstitial S (2+), interstitial S (+), Cu on N (4+), Cu on N (3+), Cu on H (2+), Cu on H (+), Cu on S (3+), Cu on S (2+), C on Cu (3+), C on Cu (2+), C on N (3+), C on N (2+), C on H (3+), C on H (2+), C on S (2+), C on S (+), N on Cu (2+), N on C (3+), N on C (2+), N on H (2+), N on H (+), N on S (+), H on Cu (2+), H on Cu (+), H on C (3+), H on C (2+), H on N (2+), H on N (+), H on S (3+), H on S (2+), S on Cu (+), S on C (2+), S on C (+), S on N (3+), S on N (2+), S on H (3+) and S on H (2+) are left out, since each doesn't hold that charge here, and takes electrons from the valence band or from distant atoms. The Cu vacancy (3−), the Cu vacancy (2−), the C vacancy (4−), the N vacancy (3−), the H vacancy (3−), the H vacancy (2−), the S vacancy (2−), the C₄N₂H₄ vacancy (2−), the SCN vacancy (−), interstitial Cu (3−), interstitial Cu (2−), interstitial C (4−), interstitial N (3−), interstitial H (3−), interstitial H (2−), interstitial S (4−), Cu on N (4−), Cu on H (4−), Cu on S (3−), C on Cu (3−), C on N (3−), C on N (2−), C on S (4−), C on S (3−), N on Cu (4−), N on C (3−), N on C (2−), N on H (4−), N on H (3−), N on S (3−), N on S (2−), H on Cu (2−), H on N (4−), H on S (3−), S on Cu (3−), S on C (4−), S on N (3−), S on N (2−) and S on H (3−) are left out, since each doesn't hold that charge here, and gives electrons to the conduction band or to distant atoms. Whether a defect holds a charge was tested only in PBEsol or r²SCAN, so a state that is left out might be held with the Fermi level between r²SCAN's band edge and HSE06's. The p-type limit lies beyond r²SCAN's own band edge, so such a state could pin the Fermi level sooner. One of the runs for each of interstitial Cu (−) and Cu on N (2−) gave no usable energy, so a cheaper form may have been missed. A hole or an electron in a wide orbital that is made of a band's own states is taken to move with that band's edge from r²SCAN to HSE06. The formation energies above include that change, which is 1.19 eV for N on C (+), 1.19 eV for S on H (+), 0.85 eV for interstitial C (2−), 0.85 eV for Cu on N (2−), 0.85 eV for C on S (2−), 0.85 eV for N on C (−), 0.42 eV for H on Cu (−, spin 1/2) and 0.85 eV for S on C (2−).", "The remaining notes are on the crystal's structure and ground state.", "Its volume ends 7% smaller than in the measured structure from which it began. The calculation leaves out thermal and zero-point expansion."]}, "run_times": {"this_property": ["Our DFT code, r²SCAN single point (28 atoms, 36 k-points): 20 s on 4 vCPUs (AMD EPYC).", "Our DFT code, r²SCAN single point (28 atoms, 120 k-points): 16 s on 16 vCPUs (AMD EPYC).", "Our DFT code, r²SCAN single point with band energies, 2 runs (28 atoms, 36 k-points): 10 s (bands at 24 k-points) and 17 s (bands at 98 k-points) on 16 vCPUs (AMD EPYC).", "Our DFT code, r²SCAN single point with band energies (28 atoms, 36 k-points, bands at 10 k-points): 22 s on 4 vCPUs (AMD EPYC).", "Our DFT code, HSE06 single point with band energies (28 atoms, 56 k-points, bands at 3 k-points): 4.8 min on 16 vCPUs (AMD EPYC).", "Our DFT code, r²SCAN single point with band energies (28 atoms, 72 k-points, bands at 4 k-points): 9 s on 16 vCPUs (AMD EPYC).", "Our DFT code, r²SCAN DFPT Γ-point phonons, permittivity and Born charges with their ground state (28 atoms, 72 k-points, further k-points of its own for the field's response): 1.8 min on 16 vCPUs (AMD EPYC).", "pydefect, finite-size charge corrections, 527 runs: 2 to 5 s each on 4 vCPUs, summing to 20 min.", "Its runs, timed or not, include those on the perfect crystal, and any on an element, but not those behind its hull of competing phases."]}}